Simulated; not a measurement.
{"formula": "Ba2InAl", "space_group": "Amm2", "property": "optical response and colour of a metal", "method": {"name": "r²SCAN", "program": "dft", "known_error": "In our tests on 21 metals, its reflectance near 633 nm missed the measured one by 4 percentage points in the median, but by 19 to 28 in copper, TiN and AuAl₂, and in an earlier test by 38 in VN."}, "notes": ["The spectrum is that of independent particles, without local fields or spin–orbit coupling. The free electrons' damping isn't calculated, but taken as 0.1 eV. The transitions between bands are smeared by 0.1 eV, and their lifetimes, which would smooth peaks and dips, are left out.", "A reflectance is a flat surface's at normal incidence, and the colour is that of its mirror reflection in daylight. They and ε are means over polarisations. The film is free-standing and has that mean ε, and the sunlight is AM1.5G. The sphere is far smaller than the wavelength, and a value for a range is a mean over photon energy. The dip is the lowest clear local minimum from 390 to 750 nm, and its place is only rough.", "The lowest plasmon is taken as the first energy at which ε₁ rises through zero with an ε₂ under 2, or under 5 if that zero is sharp. The strongest peak of energy loss can lie far higher. Over 8 eV ε₁ often grazes zero, so the plasmon can be many eV wide, and another zero could have counted. Its energy hasn't been tested against measurement."], "structure": {"cell": {"a": 8.049, "b": 5.38, "c": 14.383}, "sites": [["Ba", "2a", 0, 0, 0], ["Ba", "2a", 0, 0, 0.2907], ["Ba", "2b", 0.5, 0, 0.1423], ["Ba", "2b", 0.5, 0, 0.4339], ["In", "4c", 0.3188, 0, 0.8004], ["Al", "4c", 0.164, 0, 0.6305]], "relaxed_in": "r²SCAN", "starting_structure": "a calculated one from the Alexandria database"}, "values": {"unscreened_plasma_energy_of_free_electrons_eV": 1.58, "least_unscreened_plasma_energy_over_polarisations_eV": 1.2, "polarisation_of_plasmon_and_onset": "along a", "lowest_plasmon_eV": 9.16, "interband_onset_eV": null, "reflectance_percent": {"450 nm": 43, "550 nm": 45, "633 nm": 47, "650 nm": 48}, "permittivity_at_633_nm": {"ε1": -0.12, "ε2": 13}, "dip_in_reflectance": {"wavelength_nm": 490, "reflectance_percent": 42}, "interband_ε2": {"0.5 eV": 40, "0.75 eV": 33, "1 eV": 19, "1.25 eV": 17, "1.5 eV": 20, "2 eV": 12, "3 eV": 9.7, "5 eV": 4.2}, "plasmonic_quality_−ε1/ε2_at_633_nm": 0.01, "colour_CIELAB": {"L*": 72, "a*": 1, "b*": 1, "C*": 2}, "sunlight_absorbed_by_an_opaque_piece_percent": 51, "daylight_through_a_10_nm_film_percent": 37, "width_of_hyperbolic_range_eV": 0.0, "absorption_of_a_small_sphere_in_water_um2_per_um3": {"400 to 700 nm": 21, "700 to 1350 nm": 7.0}, "mean_interband_ε2_from_800_to_2500_nm": 25}, "ground_state": {"method": "r²SCAN", "program": "dft", "energy_above_hull_meV_per_atom": 94, "magnetic_order": "none"}, "notes_on_the_results": {"notes": ["The free electrons' plasma energy is 1.58 eV (2.0 along a, 1.2 along b and 1.5 along c). The plasmon is given for light polarised along a, where the crystal conducts best. That polarisation's ε₁ first rises through zero at 1.23 eV, but with an ε₂ of 16 that is too damped to count as a plasmon. The lowest zero that is sharp, or has little loss, is the plasmon at 9.16 eV.", "For light polarised along a, the ε₂ of the transitions between bands is already over 1 at 0.3 eV, the lowest energy that is looked at, so no onset is given. A clear window, in which it stays under 1 just above the plasmon, is looked for only where the plasmon lies under 5 eV.", "At 633 nm, by axis, ε is −2.6 + 8.3i along a, 3.2 + 13i along b and −0.95 + 17i along c. Depending on the polarisation, it reflects 47% along a, 42% along b and 52% along c, a contrast of 10 points.", "The absorption of a small sphere of it in water has no strong, clear peak between 0.5 and 5 eV, but rises to 113 μm² per μm³ by 5 eV. The sphere's plasmon needs ε₁ near −3.5 and a small ε₂.", "From 1.45 eV to 3.24 eV, ε₁ is negative for one polarisation and positive for another, and that is the widest of several such stretches. But to count as hyperbolic it has to be larger in size than ε₂ in both, and no such range is 0.05 eV wide. Within that stretch it comes nearest at 2.88 eV, where ε is −0.85 + 11i along a, 4.0 + 8.4i along b and −5.7 + 11i along c."]}, "run_times": {"this_property": ["r²SCAN single point with independent-particle optics (8 atoms, 192 k-points, 96-point k-mesh for the optics, 139 bands, k·p interpolation between the k-points): 2.5 min on 4 vCPUs (Intel Xeon)."]}}